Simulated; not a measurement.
{"step": "RuF5* → RuF4* + F*", "covered_by": "Ru*, 16 in the cell, or 16.5 a nm²", "face": "CsCl-type RuSi(110)", "about": "Part of a network of reactions for the thermal atomic layer deposition of RuSi on itself. The slab was cut from the crystal at rev-vdW-DF2's lattice (a = 2.931 Å), and is 6.3 Å thick, with its lowest 50% of atoms held and Ru and Si outermost. In rev-vdW-DF2 it had the lowest surface energy of 8 endings of 5 low-index faces that aren't polar, each in its smallest cell, at chemical potentials midway between those of the film's equilibria with its two neighbouring solids. In rev-vdW-DF2's tests of this slab with Cl, CO and an adatom, a finer k-mesh than the energies' moved an energy of adsorption by up to 0.03 eV (1.5%), a wider cell (where the site was the same) by 0.02 eV (1.1%), and more held layers by 0.04 eV (2.2%), where the percentages are of those energies' mean size. The film is taken to be this form of the crystal, though it may grow in another, or be amorphous.", "method": "Plane-wave PAW DFT in our DFT code. rev-vdW-DF2 made the structures and vibrations, from starts that learned potentials proposed, and r²SCAN+rVV10, optB88-vdW and RPBE are single points on those structures. optB88-vdW is close kin to rev-vdW-DF2, so their agreement shows little. RPBE has no dispersion, so it binds large fragments too weakly, to the slab and to each other. A star marks what is adsorbed. Energies are electronic, with no zero-point energy unless they say so. PET-MAD ran with D3 dispersion. The slab is Ru32Si32, with its lowest 32 atoms held, in a cell of 0.97 nm² by 25 Å, with a dipole correction. Its k-mesh is 2×2 shifted for structures and 3×3 for energies, which are extrapolated from a Gaussian smearing of 0.2 eV. Each energy had a search for lower electronic states. rev-vdW-DF2's also tested for a magnet, and the other methods have spin only where it found one. But r²SCAN+rVV10, which favours magnets, was tried with spin on this layer in any case. In a bond or a structure the slab's atoms are marked (s) and the layer's (l), and z is from the slab's highest atom under the layer alone. Atoms count as bonded within 1.22 times the sum of their covalent radii plus 0.1 Å, and hollows of different stacking aren't told apart. Wavenumbers are with the slab held still, so by the reduced mass the stretch of a bond to one of its atoms is too low, by up to about half where that atom is much the lighter. The layer is held still too, so the stretch of a heavy atom's bond to one of its light atoms can be several times too low. The layer serves as the surface. Its atoms stay near their places in the lowest arrangement found in which all touch the slab, and none of the slab's moves by over about 1.8 Å. Each energy is taken against that layer alone. Whatever the equation names is added to the whole layer. Whether such a layer would form, or last at a process's temperature, isn't tested here. Each reactant and product is at its lowest found, in a cell of its own with the whole layer.", "the_layer_alone_in_rev-vdW-DF2": {"copies_by_their_bonds": {"Ru to 2 Ru and 2 Si": 8, "Ru to 2 Ru": 8}, "contacts_of_bonding_length_between_copies": {"Ru–Ru": 44}}, "search": "The learned potential PET-MAD began 18 scans and 40 guesses with the bonds half made, and refined the lowest. DFT tried 3 of its lowest paths, and a lower one may exist. Moves between sites are taken to be faster than the step.", "known_errors": ["Against 15 barriers of small molecules on Ru, Rh, Ir and NiAl, derived from measurements (three are those of functionals that match molecular beams, one of them RPBE), the mean absolute error was 0.41 eV (46% of the mean size) in rev-vdW-DF2, 0.50 (55%) in r²SCAN+rVV10, 0.35 (39%) in optB88-vdW and 0.16 (18%) in RPBE. On average rev-vdW-DF2 put the 7 from the gas 0.56 eV (77%) too low, the 5 splittings on the surface 0.29 eV (31%) too low and the 3 recombinations 0.28 eV (22%) too high. In rev-vdW-DF2, 29 differences between them of over 0.2 eV (0.87 on average) were 58% off, and 86% had the right sign. So rev-vdW-DF2 missed our pass mark (0.2 eV and 25%, with differences under 50% off and 85% right in sign). RPBE met it. Trends between faces are barely tested. No measured case had a halogen, a precursor or a large ligand, or was on Mo or a silicide.", "In all 26 whole reactions that were checked against tabulated enthalpies (of metal halides, carbonyls and RuO₄), all four methods put the way from the gaseous precursor to the film too far uphill, by a mean 1.6 to 1.9 eV a molecule (47% to 57% of the mean size). Their spread doesn't show this error, and how it's shared among the steps is unknown.", "That check is of clean faces. Among spectators only two values were checked, water's binding among O on Ru and CO's barrier to burning among O on Rh (with 0.44 of a layer, against the measured 0.5), and the mean absolute error was 0.18 eV (20% of the mean size) in rev-vdW-DF2, 0.33 (37%) in r²SCAN+rVV10, 0.18 (21%) in optB88-vdW and 0.27 (30%) in RPBE. These are too few for a pass.", "A lower arrangement may exist. A fragment that is no step's reactant has seldom had such a start.", "Of 161 random states and tops on covered faces, a search twice as long from another seed found one lower by over 0.1 eV for 29 (18%), by 1.12 eV at most, and only a higher one for 25. It found one for 1 of the 2 that had none.", "In 14 random cases with no spin in the narrower cells, VASP's r²SCAN+rVV10 gave the saddles' heights over their two ends within 0.008 eV of this program's on average (1.0% of their mean size), and 0.04 eV at worst."], "outcome": "The top is a saddle that was converged on DFT's forces, with a negative curvature along its mode. DFT relaxations from its two sides gave the structures before and after it. Those could stop at 0.05 eV/Å, so either may be a shelf and no true minimum.", "top_above_the_reactants_eV": {"covered": {"rev-vdW-DF2": 0.41, "r²SCAN+rVV10": 0.41, "optB88-vdW": 0.39, "RPBE": 0.3, "range": "0.11 eV, 29% of their mean size (0.02 eV without RPBE)"}}, "top_above_the_free_molecule_eV": {"covered": {"rev-vdW-DF2": -4.89, "r²SCAN+rVV10": -5.45, "optB88-vdW": -5.03, "RPBE": -3.56, "range": "1.89 eV, 40% of their mean size (0.56 eV without RPBE)", "signs": "agree"}, "clean": {"rev-vdW-DF2": -3.6, "r²SCAN+rVV10": -3.76, "optB88-vdW": -3.78, "RPBE": -2.17}}, "rise_of_the_top_from_the_clean_face_eV": {"rev-vdW-DF2": -1.29, "r²SCAN+rVV10": -1.69, "optB88-vdW": -1.25, "RPBE": -1.39, "range": "0.44 eV, 31% of their mean size (0.44 eV without RPBE)", "signs": "agree"}, "rates": {"about": "By transition-state theory, at kT/h over the highest in free energy of the top and the two sides, with no tunnelling, diffusion or count of equivalent paths. Where two fragments meet, a constant is per site, and is to be multiplied by both coverages. The adsorbate's atoms vibrate harmonically on a rigid slab, with imaginary modes and those under 50 cm⁻¹ raised to that, which understates the entropy of what is loosely bound. They leave out the layer's own vibrations and the entropy of its arrangements. The products apart have no energy here, so no rise to them is counted.", "°C": [200, 300, 400], "forward": {"rev-vdW-DF2_zero_point_change_to_the_top_eV": -0.04, "rev-vdW-DF2_prefactor_over_the_top_at_300_°C_per_s": "2.7e+13", "log10_rate_constant_per_s": {"rev-vdW-DF2": [9.4, 10.1, 10.7], "r²SCAN+rVV10": [9.4, 10.1, 10.7], "optB88-vdW": [9.6, 10.3, 10.8], "RPBE": [10.5, 11.1, 11.5], "range": [1.1, 1.0, 0.8], "range_without_RPBE": [0.2, 0.2, 0.1]}}, "from_the_gas": {"about": "Of an ideal gas that is trapped at every collision, and then either leaves or takes this step, on 15 sites a nm².", "collisions_per_site_and_s_at_10_Pa": [5800.0, 5200.0, 4800.0], "log10_chance_per_collision": {"rev-vdW-DF2": [0.0, 0.0, 0.0], "r²SCAN+rVV10": [0.0, 0.0, 0.0], "optB88-vdW": [0.0, 0.0, 0.0], "RPBE": [0.0, 0.0, 0.0], "range": [0.0, 0.0, 0.0], "range_without_RPBE": [0.0, 0.0, 0.0]}}}, "in_rev-vdW-DF2": {"apart": {"RuF5*": "Ru to 3 Ru; F to 1 Ru (×4)"}, "along_the_path": {"before": {"eV_against_the_top_on_the_structures_mesh": -0.41, "parting_Ru1–F5_Å": 2.05, "bonded": "Ru to 3 Ru; F to 1 Ru (×4)"}, "top": {"eV_against_the_top_on_the_structures_mesh": 0.0, "parting_Ru1–F5_Å": 2.69, "bonded": "Ru to 3 Ru; F to 1 Ru (×4)"}, "after": {"eV_against_the_top_on_the_structures_mesh": -1.01, "parting_Ru1–F5_Å": 4.53, "bonded": "Ru to 3 Ru; F to 1 Ru (×4); F to 2 Ru"}}, "at_the_top": {"bonds_to_the_slab_Å": {"Ru1–Ru(l)": [2.52, 2.58, 2.61], "F3–Ru(l)": [2.03], "F4–Ru(l)": [2.0], "F5–Ru(l)": [1.94], "F6–Ru(l)": [2.06]}, "own_bonds_Å": {"Ru1–F2": 1.89, "Ru1–F3": 2.1, "Ru1–F4": 2.14, "Ru1–F6": 2.05}, "bader_charge_e": -1.58, "bader_charges_e": {"Ru1": 1.27, "F2": -0.52, "F3": -0.6, "F4": -0.59, "F5": -0.58, "F6": -0.57}, "work_function_eV": {"the_layer_alone": 5.37, "with_it": 6.64}, "moment_of_the_cell_μB": 0.33, "wavenumbers_cm-1": "136i 67 80 95 104 115 142 164 183 205 261 308 328 385 406 462 499 595", "structure_Å": "Ru1 0.00 0.00 4.24; F2 0.08 0.25 6.11; F3 -0.48 2.04 4.28; F4 -2.13 -0.17 4.30; F5 2.60 0.70 4.34; F6 0.47 -1.98 4.50; Ru(l) 0.43 -1.84 2.44; Ru(l) 1.90 0.23 2.60; Ru(l) -0.55 0.52 1.78; Ru(l) -0.94 3.04 2.57; Ru(l) -3.11 0.04 2.57"}}, "doubts": ["Some of these results are doubtful; see the notes after them."], "notes_on_the_results": {"doubts": ["RuF5* had the program's warning on its electronic state: changed order.", "On PET-MAD 12 of 112 starts of RuF5* broke up, so it may split as it lands. Its state is only the lowest that stayed whole.", "The layer alone has a moment in r²SCAN+rVV10 that differs from rev-vdW-DF2's by over 2 μB, so that energy may include the slab's own magnetism.", "The layer alone had the program's warning on its electronic state: lower energy magnetic state, saddle point, unconfirmed state."]}, "run_times": ["a search for a fragment's layers with the learned potential PET-MAD (84 atoms): 1,444 s on 16 vCPUs (AMD EPYC).", "anneals by molecular dynamics, and relaxations with a learned potential, and not DFT (80 atoms): 125 s on one shared H100.", "relaxations with a learned potential, and not DFT (80 atoms): 1 s on one shared H100.", "rev-vdW-DF2 relaxation of a slab in our DFT code, 5 runs (80 atoms): 82 to 271 s each on 16 vCPUs (AMD EPYC, Intel Xeon).", "rev-vdW-DF2 single point on a slab in our DFT code, with a search for lower electronic states, 4 runs (80 to 86 atoms): 61 to 961 s each on 16 vCPUs (AMD EPYC, Intel Xeon).", "a search for a fragment's poses with the learned potential PET-MAD (86 atoms): 705 s on 16 vCPUs (AMD EPYC).", "a search for a step's saddles with the learned potential PET-MAD (86 atoms): 561 s on 16 vCPUs (AMD EPYC).", "rev-vdW-DF2 search for a saddle and its ends in our DFT code, with the learned potential PET-MAD choosing the steps (86 atoms): 1,048 s on 16 vCPUs (AMD EPYC).", "r²SCAN+rVV10 single point on a slab in our DFT code, with a search for lower electronic states, 3 runs (80 to 86 atoms): 137 to 5,027 s each on 16 vCPUs (AMD EPYC, Intel Xeon).", "optB88-vdW single point on a slab in our DFT code, with a search for lower electronic states, 2 runs (80 to 86 atoms): 104 to 554 s each on 16 vCPUs (Intel Xeon).", "RPBE single point on a slab in our DFT code, with a search for lower electronic states, 2 runs (80 to 86 atoms): 57 to 592 s each on 16 vCPUs (Intel Xeon).", "rev-vdW-DF2 force constants of an adsorbate by finite differences in our DFT code (86 atoms): 689 s on 16 vCPUs (AMD EPYC)."]}